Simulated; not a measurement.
{"formula": "La3Ag4Sn2", "space_group": "C2/m", "property": "electric field gradients and quadrupole couplings", "method": {"name": "r²SCAN", "program": "dft", "known_error": "In our tests on 74 crystals, 83 quadrupole couplings of various elements lay typically 10% from the measured ones, and within 25% four times in five, though small ones can be far off."}, "notes": ["The gradients are for atoms at rest. Vzz is the tensor's principal value of largest size. A coupling is the size of eQVzz/h, for the isotope's tabulated quadrupole moment Q (Stone, IAEA, INDC(NDS)-0833, 2021). A site's number counts its element's sites in the structure's order.", "Spin–orbit coupling is left out, which can move the gradients at and beside Sn. In our tests it moved some heavy elements' by next to nothing, and Bi's in Bi₂Se₃ by over half."], "caution": "Some of these results are doubtful; see the notes after them.", "values": {"sites": {"La1": {"Vzz_1e21_V_per_m2": 5.46, "asymmetry": 0.34, "Vzz_axis": "at 56° to its shortest bond (to Ag)", "isotope": "139La", "quadrupole_coupling_size_MHz": 27.2, "highest_NQR_line_MHz": 5.76}, "La2": {"Vzz_1e21_V_per_m2": 1.92, "asymmetry": 0.81, "Vzz_axis": "along b", "isotope": "139La", "quadrupole_coupling_size_MHz": 9.55, "highest_NQR_line_MHz": 1.9}, "Ag1": {"Vzz_1e21_V_per_m2": 14.6, "asymmetry": 0.24}, "Ag2": {"Vzz_1e21_V_per_m2": 13.9, "asymmetry": 0.24}, "Sn": {"Vzz_1e21_V_per_m2": 1.33, "asymmetry": 0.61}}}, "structure": {"cell": {"a": 11.525, "b": 4.763, "c": 9.339, "beta": 111.88}, "sites": [["La", "2a", 0, 0, 0], ["La", "4i", 0.3389, 0, 0.3291], ["Ag", "4i", 0.0675, 0, 0.4046], ["Ag", "4i", 0.2845, 0, 0.9533], ["Sn", "4i", 0.3854, 0, 0.7209]], "relaxed_in": "r²SCAN", "starting_structure": "a calculated one from the Alexandria database"}, "ground_state": {"method": "r²SCAN", "program": "dft", "energy_above_hull_meV_per_atom": 32, "magnetic_order": "none"}, "notes_on_the_results": {"notes": ["At Ag1, Ag2 and Sn, a coarser mesh of k-points may change the gradient by up to a quarter, or by 0.04 × 10²¹ V/m² where it is small.", "Where the asymmetry is near 1, Vzz's sign and axis say little."]}, "run_times": {"this_property": ["r²SCAN single point with electric field gradients, 2 runs (9 atoms): 20 s (810 k-points) and 52 s (1,728 k-points) on 16 vCPUs (AMD EPYC)."]}}